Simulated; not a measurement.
{"formula": "PtIn2", "space_group": "Fm-3m", "property": "vacancy", "of": {"defect": "Pt vacancy", "charge": 0}, "method": {"name": "r²SCAN supercell, relaxed in a fixed cell", "program": "dft", "known_error": "In 25 pure metals the vacancy's energy was 0.3 eV from the measured one on average and up to 1.1 eV off; no alloy or metallic compound was checked, and of magnetic compounds only two oxides, whose O vacancies were 0.3 and 0.9 eV too high."}, "notes": ["It is in a supercell of 48 atoms that repeats every 11.1 Å.", "In the compound the chemical potential of Pt is at most its element's, and wherever it is lower, the vacancy costs less by as much.", "The values leave out spin–orbit coupling."], "structure": {"cell": {"a": 6.404}, "sites": [["Pt", "4a", 0, 0, 0], ["In", "8c", 0.25, 0.25, 0.25]], "relaxed_in": "r²SCAN", "starting_structure": "a measured one from the Crystallography Open Database"}, "values": {"formation_energy_with_its_atom_put_in_its_element_eV": 2.13, "the_same_with_no_atom_moved_eV": 2.21, "element_as": "fcc Pt (space group Fm-3m)", "change_of_net_moment_muB": 0.0}, "ground_state": {"method": "r²SCAN", "program": "dft", "energy_above_hull_meV_per_atom": 0, "magnetic_order": "none"}, "notes_on_the_results": {"notes": ["Relaxing moves the nearest atoms: 8 In by 0.07 Å inwards on average.", "A learned potential (PET-OMat) gave DFT its first guess, and found no other low minimum by pushing the atoms around this vacancy."]}, "run_times": {"this_property": ["The learned potential PET-OMat, relaxations of a supercell with a vacancy (47 atoms, 1 defect position): 13 s on 16 vCPUs (Intel Xeon).", "r²SCAN relaxation in a fixed cell, 2 runs (3×3×3 k-mesh): 58 s (47 atoms, 3 steps) and 72 s (48 atoms, 4 steps) on 16 vCPUs (Intel Xeon).", "r²SCAN single point, 3 runs (47 atoms): from 37 s to 2.0 min (both of those: 3×3×3 k-mesh, spin-polarised) on 16 vCPUs, summing to 3.8 min.", "r²SCAN single point, 3 runs: from 2 s (3 atoms, 432 k-points) to 3.3 min (47 atoms, 3×3×3 k-mesh) on 4 vCPUs (Intel Xeon), summing to 3.4 min.", "Together these used 1.9 vCPU-hours.", "Its runs, timed or not, include those on the perfect crystal, but not any shared ones behind its element's energy."]}}